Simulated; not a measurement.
{"formula": "Ag3SbBr2F6", "space_group": "C2/m", "property": "core-level shift in X-ray photoemission", "of": {"line": "Ag 3d", "reference": "silver, in space group 225"}, "method": {"name": "r²SCAN without spin–orbit coupling, with a core electron taken out of one atom in a supercell of 48 atoms, and the valence electrons relaxed (ΔSCF). Our own script subtracts the reference crystal's result", "program": "VASP 6.6.1, with our DFT code and pydefect 0.10.1 for a charged supercell's images", "known_error": "Our only tests on halides were five lines of Cl, Br and I, whose shifts lay from 0.3 eV below rough measured ones to 1.7 above them, and in oxides with a gap most shifts were about 1 eV too high."}, "notes": ["The hole leaves the supercell charged. The screening part includes a correction of +0.60 eV for its periodic images, with the electrons' permittivity of 2.9 to 3.4 that our DFT code gives in r²SCAN.", "Counted from the valence band's top, as the known error's measurements of such crystals are too, a shift tells as much of that top as of the atom's charge. Counted from the Fermi level, as most spectra are, the line would lie higher by up to that top's real distance from the conduction band. The top is r²SCAN's, whose error differs between kinds of state, so a small shift between two crystals with unlike tops may be the functional's.", "The sites of Ag are numbered as the structure lists them, and a value without a site is the mean over its atoms.", "A positive shift is a higher binding energy than the reference's. The initial-state part is from the level's depth in the ground state, and the screening part is positive where the hole is screened less well than in the reference. Satellites, vibrations and surfaces are left out.", "The level's depth is from the crystal's own cell, and the screening part from two runs of the supercell with the same settings, with the hole and without. There the hole's atom is a species of its own, and the others may have softer PAW files.", "The reference was calculated at its measured structure.", "The remaining notes are on the crystal's structure and ground state.", "r²SCAN puts Cu's and Ag's filled d levels too high, so such a compound's gap is typically 1 to 2 eV too narrow, and can close."], "structure": {"cell": {"a": 13.752, "b": 7.054, "c": 4.722, "beta": 92.15}, "sites": [["Ag", "2a", 0, 0, 0], ["Ag", "4f", 0.25, 0.25, 0.5], ["Sb", "2d", 0, 0.5, 0.5], ["Br", "4i", 0.1865, 0, 0.1392], ["F", "4i", 0.3896, 0, 0.7284], ["F", "8j", 0.0602, 0.3072, 0.7266]], "relaxed_in": "r²SCAN", "starting_structure": "a calculated one from the Alexandria database"}, "values": {"binding_energy_from_the_valence_band_top_eV": 367.36, "binding_energy_shift_eV": -0.94, "initial_state_part_eV": -2.9, "screening_part_eV": 1.96, "binding_energy_from_the_valence_band_top_by_site_eV": {"Ag1": 367.22, "Ag2": 367.42}, "binding_energy_shift_by_site_eV": {"Ag1": -1.08, "Ag2": -0.88}, "initial_state_part_by_site_eV": {"Ag1": -3.04, "Ag2": -2.83}, "screening_part_by_site_eV": {"Ag1": 1.96, "Ag2": 1.95}, "counted_from": "the valence band's top", "reference_counted_from": "the Fermi level"}, "ground_state": {"method": "r²SCAN", "program": "our DFT code", "energy_above_hull_meV_per_atom": 2, "magnetic_order": "none"}, "run_times": {"this_property": ["Our DFT code, r²SCAN DFPT permittivity and Born charges with their ground state (12 atoms, 90 k-points, further k-points of its own for the field's response): 2.5 min on 16 vCPUs (Intel Xeon).", "pydefect, image-charge correction: 2 s on 4 vCPUs (AMD EPYC).", "Its runs, timed or not, include those on its reference."]}}